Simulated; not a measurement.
{"formula": "C8H7BrO3", "space_group": "P2_1/c", "property": "electric field gradients and quadrupole couplings", "method": {"name": "r²SCAN+rVV10", "program": "dft", "known_error": "In our tests on 74 crystals, 83 quadrupole couplings of various elements lay typically 10% from the measured ones, and within 25% four times in five, though small ones can be far off."}, "notes": ["The gradients are for atoms at rest. Vzz is the tensor's principal value of largest size. A coupling is the size of eQVzz/h, for the isotope's tabulated quadrupole moment Q (Stone, IAEA, INDC(NDS)-0833, 2021). A site's number counts its element's sites in the structure's order.", "Our tests had no ²H. Where water or a CH₃, NH₃ or NH₄ group turns, a measured coupling is an average, and can be far smaller.", "The remaining notes are on the crystal's structure and ground state.", "In a crystal of molecules, the gap in r²SCAN+rVV10 was typically 35 to 45% narrower than by G₀W₀ in our tests."], "caution": "Some of these results are doubtful; see the notes after them.", "structure": {"cell": {"a": 10.555, "b": 6.234, "c": 12.008, "beta": 99.32}, "sites": [["C", "4e", 0.098, 0.2137, 0.0746], ["C", "4e", 0.1564, 0.1076, 0.5369], ["C", "4e", 0.1618, 0.0938, 0.1635], ["C", "4e", 0.2788, 0.0481, 0.5901], ["C", "4e", 0.286, 0.1473, 0.2167], ["C", "4e", 0.317, 0.5545, 0.4334], ["C", "4e", 0.3437, 0.1711, 0.6785], ["C", "4e", 0.34, 0.6469, 0.0538], ["H", "4e", 0.0018, 0.169, 0.0358], ["H", "4e", 0.1078, 0.0155, 0.4664], ["H", "4e", 0.2378, 0.0227, 0.8791], ["H", "4e", 0.3623, 0.0546, 0.9987], ["H", "4e", 0.3879, 0.6135, 0.3843], ["H", "4e", 0.4243, 0.0896, 0.3397], ["H", "4e", 0.4391, 0.1261, 0.7198], ["O", "4e", 0.2603, 0.7339, 0.4829], ["O", "4e", 0.3428, 0.0241, 0.3017], ["O", "4e", 0.4523, 0.6992, 0.0845], ["Br", "4e", 0.0793, 0.6457, 0.7164]], "relaxed_in": "r²SCAN+rVV10", "starting_structure": "a measured one from the Crystallography Open Database"}, "values": {"sites": {"C1": {"Vzz_1e21_V_per_m2": 2.7, "asymmetry": 0.28}, "C2": {"Vzz_1e21_V_per_m2": 2.77, "asymmetry": 0.13}, "C3": {"Vzz_1e21_V_per_m2": -3.06, "asymmetry": 0.91}, "C4": {"Vzz_1e21_V_per_m2": 1.9, "asymmetry": 0.85}, "C5": {"Vzz_1e21_V_per_m2": -2.85, "asymmetry": 0.1}, "C6": {"Vzz_1e21_V_per_m2": 5.19, "asymmetry": 0.05}, "C7": {"Vzz_1e21_V_per_m2": 2.03, "asymmetry": 0.21}, "C8": {"Vzz_1e21_V_per_m2": 3.38, "asymmetry": 0.95}, "H1": {"Vzz_1e21_V_per_m2": 2.84, "asymmetry": 0.06, "isotope": "2H", "quadrupole_coupling_size_MHz": 0.197, "highest_NQR_line_MHz": 0.15}, "H2": {"Vzz_1e21_V_per_m2": 2.88, "asymmetry": 0.06, "isotope": "2H", "quadrupole_coupling_size_MHz": 0.199, "highest_NQR_line_MHz": 0.152}, "H3": {"Vzz_1e21_V_per_m2": 2.79, "asymmetry": 0.1, "isotope": "2H", "quadrupole_coupling_size_MHz": 0.193, "highest_NQR_line_MHz": 0.149}, "H4": {"Vzz_1e21_V_per_m2": 2.75, "asymmetry": 0.09, "isotope": "2H", "quadrupole_coupling_size_MHz": 0.19, "highest_NQR_line_MHz": 0.147}, "H5": {"Vzz_1e21_V_per_m2": 2.76, "asymmetry": 0.1, "isotope": "2H", "quadrupole_coupling_size_MHz": 0.191, "highest_NQR_line_MHz": 0.148}, "H6": {"Vzz_1e21_V_per_m2": 2.83, "asymmetry": 0.15, "isotope": "2H", "quadrupole_coupling_size_MHz": 0.195, "highest_NQR_line_MHz": 0.154}, "H7": {"Vzz_1e21_V_per_m2": 2.82, "asymmetry": 0.08, "isotope": "2H", "quadrupole_coupling_size_MHz": 0.195, "highest_NQR_line_MHz": 0.15}, "O1": {"Vzz_1e21_V_per_m2": 15.5, "asymmetry": 0.34, "isotope": "17O", "quadrupole_coupling_size_MHz": 9.61, "highest_NQR_line_MHz": 2.82}, "O2": {"Vzz_1e21_V_per_m2": 15.0, "asymmetry": 0.55, "isotope": "17O", "quadrupole_coupling_size_MHz": 9.28, "highest_NQR_line_MHz": 2.65}, "O3": {"Vzz_1e21_V_per_m2": -13.7, "asymmetry": 0.31, "isotope": "17O", "quadrupole_coupling_size_MHz": 8.51, "highest_NQR_line_MHz": 2.51}, "Br": {"Vzz_1e21_V_per_m2": 75.3, "asymmetry": 0.15, "Vzz_axis": "towards a neighbouring C", "isotope": "79Br", "quadrupole_coupling_size_MHz": 562, "highest_NQR_line_MHz": 282}}}, "ground_state": {"method": "r²SCAN+rVV10", "program": "dft", "energy_above_hull_meV_per_atom": 240, "magnetic_order": "none"}, "notes_on_the_results": {"notes": ["Among the atoms of Br, Vzz lies along 2 different directions.", "By Löwdin's projections, Br's p orbital along the axis of Vzz holds 1.19 electrons, and the two across it 1.93 each on average. These counts move charge from anions to cations, so they compare only between sites with like neighbours, and to about 0.03 electron. In our tests such counts followed large changes of a gradient, but not always those of about 10%.", "Where the asymmetry is near 1, Vzz's sign and axis say little.", "The remaining notes are on the crystal's structure and ground state.", "Its volume ends 7% smaller than in the measured structure from which it began. The calculation leaves out thermal and zero-point expansion."]}, "run_times": {"this_property": ["r²SCAN+rVV10 single point with electric field gradients (76 atoms, 54 k-points): 44 s on 16 vCPUs (Intel Xeon).", "r²SCAN+rVV10 single point (76 atoms, 54 k-points): 28 s on 16 vCPUs (AMD EPYC).", "Together these used 19 vCPU-minutes."]}}